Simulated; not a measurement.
{"formula": "Ag2SiS3", "space_group": "Cc", "property": "Bader charges", "method": {"name": "r²SCAN, with Bader's analysis of the density", "program": "our DFT code", "known_error": "In our tests on over 100 crystals, our DFT code's and VASP's mean charges of an element differed by 0.01 e in the median, and by about 0.3 e at most, in perchlorates, where our DFT code's match a calculation with all the electrons."}, "notes": ["Sites are numbered by element in the order of the structure's list, and are given only where an element's atoms differ by 0.05 e or more.", "A Bader charge is not an oxidation state: in a salt it's usually smaller, and in an alloy it also counts how the atoms share the space.", "Our own script averages the atoms' charges, and gives any maximum of the density on a bond between two like atoms of a non-metal or metalloid to those atoms.", "The remaining notes are on the crystal's structure and ground state.", "r²SCAN puts Cu's and Ag's filled d levels too high, so such a compound's gap is typically 0.6 to 1.1 eV too narrow, and can close."], "caution": "The crystal's structure or ground state is in some doubt; see the notes after the results.", "structure": {"cell": {"a": 6.601, "b": 12.344, "c": 6.428, "beta": 103.86}, "sites": [["Ag", "4a", 0, 0.0999, 0], ["Ag", "4a", 0.0319, 0.2621, 0.5146], ["Si", "4a", 0.4778, 0.0792, 0.4841], ["S", "4a", 0.1036, 0.4399, 0.3373], ["S", "4a", 0.1292, 0.282, 0.9156], ["S", "4a", 0.1543, 0.0806, 0.4098]], "relaxed_in": "r²SCAN", "starting_structure": "a calculated one from the Open Quantum Materials Database"}, "values": {"mean_charges_e": {"Ag": 0.46, "Si": 2.63, "S": -1.19}, "charges_of_unlike_sites_e": {"S1": -1.26, "S2": -1.15, "S3": -1.15}, "mean_basin_volumes_Å3": {"Ag": 21.3, "Si": 6.2, "S": 26.1}}, "ground_state": {"method": "r²SCAN", "program": "our DFT code", "energy_above_hull_meV_per_atom": 14, "magnetic_order": "none"}, "notes_on_the_results": {"notes": ["The remaining notes are on the crystal's structure and ground state.", "Started from a learned potential's guess instead, DFT relaxes the crystal into another form, with space group Cc and 20.89 Å³ per atom, which is 10 meV per atom lower.", "Another structure of this formula, one from the Materials Project in space group P2_1/c, lies 11 meV per atom below the crystal."]}, "run_times": {"this_property": ["Our DFT code, r²SCAN single point with Bader charges (12 atoms, 160 k-points): 36 s on 4 vCPUs (AMD EPYC)."]}}